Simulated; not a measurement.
{"formula": "Sr2Mg16Zn", "space_group": "R3m", "property": "relaxed structure and formation energy", "method": {"name": "r²SCAN", "program": "dft", "known_error": "On alloys and other crystals with few anions or none in our tests, it missed measured formation enthalpies by 0.05 eV per atom and volumes by 1.5% on average. Its competing phases and elements may have used any of our builds. Put on one zero, their energies agreed within 0.13 meV per atom in nine of ten, but about one magnetic run in fifty ended in another state."}, "notes": ["A learned potential took the relaxation's first steps, and DFT finished it. No distortion of lower symmetry was looked for, except any that an order of spins or orbitals brings, so the crystal may be unstable against one.", "The hull is built from a list of measured and predicted phases of these elements, in the same method. Most of those were relaxed by a learned potential and then loosely by DFT, which in a few left the potential's cell as it was.", "The states at the Fermi level are averaged over about 0.1 eV.", "A label such as Sr1 counts that element's sites, in the structure's order.", "The formation energy is relative to fcc Sr (ferromagnetic in r²SCAN, unlike the real metal; the moments lower that metal by about 8 meV per Sr atom), hcp Mg and hcp Zn.", "Our list of phases has no other structure of this formula, so none was compared."], "values": {"formation_energy_eV_per_atom": -0.041, "energy_above_hull_meV_per_atom": 27, "cohesive_energy_eV_per_atom": 1.75, "band_gap_eV": 0.0, "states_at_fermi_level_per_eV_per_atom": 0.45, "unenhanced_sommerfeld_coefficient_mJ_per_K2_per_mol_of_atoms": 1.05, "density_g_per_cm3": 2.18, "volume_Å3_per_atom": 25.2, "magnetic_order": "none", "dimensions_of_bonding": 3, "is_polar": true, "nearest_neighbours_Å": {"Mg–Zn": 2.92, "Mg–Mg": 2.98, "Sr–Zn": 3.48, "Sr–Mg": 3.68}, "neighbours": {"Sr1": "1 Zn at 3.48 Å and 18 Mg at 3.68 to 4.06 Å", "Sr2": "19 Mg at 3.68 to 4.05 Å", "Mg1": "1 Zn at 2.92 Å, 12 Mg (3 at 3.31, 3 at 3.34 and 6 at 3.35 Å) and 1 Sr at 3.82 Å", "Mg2": "9 Mg at 3.03 to 3.34 Å and 3 Sr (1 at 3.81, 1 at 3.84 and 1 at 4.05 Å) [distorted icosahedron]", "Mg3": "8 Mg at 2.98 to 3.18 Å, 1 Zn at 3.20 Å and 3 Sr (1 at 3.81, 1 at 3.83 and 1 at 4.06 Å) [distorted icosahedron]", "Mg4": "9 Mg at 2.98 to 3.31 Å, 1 Zn at 3.09 Å and 2 Sr at 3.90 and 4.00 Å [icosahedron]", "Mg5": "9 Mg at 2.99 to 3.35 Å, 1 Zn at 3.48 Å and 2 Sr at 3.68 Å [distorted icosahedron]", "Zn": "13 Mg at 2.92 to 3.48 Å and 1 Sr at 3.48 Å"}, "lowest_mixture_of_other_formulas": [{"formula": "Sr2Mg17", "space_group": "P6_3/mmc", "share_of_atoms": 0.616, "formation_energy_eV_per_atom": -0.053, "structure_is_from": "the Materials Project"}, {"formula": "SrMg9Zn2", "space_group": "I4_1/amd", "share_of_atoms": 0.316, "formation_energy_eV_per_atom": -0.096, "structure_is_from": "Alexandria"}, {"formula": "Sr6Mg23", "space_group": "Fm-3m", "share_of_atoms": 0.068, "formation_energy_eV_per_atom": -0.082, "structure_is_from": "the Materials Project"}], "energy_above_that_mixture_meV_per_atom": 27}, "structure": {"cell": {"a": 10.42, "c": 15.28}, "sites": [["Sr", "3a", 0, 0, 0], ["Sr", "3a", 0, 0, 0.3307], ["Mg", "3a", 0, 0, 0.5809], ["Mg", "9b", 0.1663, 0.8337, 0.1531], ["Mg", "9b", 0.1665, 0.8335, 0.845], ["Mg", "9b", 0.1698, 0.8302, 0.4994], ["Mg", "18c", 0.0001, 0.2962, 0.6662], ["Zn", "3a", 0, 0, 0.7721]], "relaxed_in": "r²SCAN", "before_relaxation": {"source": "a calculated one from the Alexandria database", "space_group": "R3m", "cell": {"a": 10.451, "c": 15.295}, "sites": [["Sr", "3a", 0, 0, 0], ["Sr", "3a", 0, 0, 0.3313], ["Mg", "3a", 0, 0, 0.5803], ["Mg", "9b", 0.1665, 0.8335, 0.1526], ["Mg", "9b", 0.1671, 0.8329, 0.8457], ["Mg", "9b", 0.1698, 0.8302, 0.4996], ["Mg", "18c", 0.0002, 0.2971, 0.6662], ["Zn", "3a", 0, 0, 0.7739]]}}, "notes_on_the_results": {"notes": ["The relaxed crystal is itself among the listed phases, one from Alexandria.", "No moments survive from a start with parallel spins."]}, "run_times": {"relaxation_and_ground_state": ["The learned potential PET-MAD, first guess at the structure, which DFT may not use (19 atoms): 9 s on 4 vCPUs (Intel Xeon).", "r²SCAN single point, 2 runs (19 atoms): 20 s (80 k-points, light settings) and 46 s (3×3×3 k-mesh, spin-polarised) on 4 vCPUs (AMD EPYC).", "r²SCAN single point, 2 runs (19 atoms): 16 s (200 k-points) and 16 s (80 k-points, spin-polarised, light settings) on 16 vCPUs (AMD EPYC).", "r²SCAN relaxation (19 atoms, 108 k-points, 4 steps): 14 s on 16 vCPUs (AMD EPYC).", "r²SCAN single point with band energies (19 atoms, 108 k-points, bands at 69 k-points): 23 s on 16 vCPUs (AMD EPYC).", "Together these used 23 vCPU-minutes."]}}